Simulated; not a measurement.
{"formula": "ZrNiSn", "space_group": "F-43m", "property": "relaxed structure and ground state", "method": {"name": "B3LYP", "program": "dft", "in_general": "The crystal is relaxed with density functional theory in a plane-wave PAW code, using B3LYP, a hybrid functional that was fitted to molecules, with a fifth of exact exchange, with spin. DFT starts from a learned potential's guess (PET-MAD or PET-OMat) where that lies near the starting structure, and from the starting structure too where the guess goes far. A few collinear magnetic orders are tried wherever a moment survives, and the relaxation keeps the starting symmetry unless such an order lowers it. All this is at 0 K, for perfectly ordered crystals, without zero-point energy, spin–orbit coupling, a Hubbard U or long-range dispersion forces. Here r²SCAN relaxes each crystal first and searches its magnetic orders. B3LYP then relaxes it again on a coarser k-mesh, and its energy is corrected to the usual mesh by the change that r²SCAN shows between the two. In HSE06, where we tested it, that leaves an error of about 2 meV per atom in an insulator, and up to 20 in a metal. Where both functionals give a crystal no moments and a gap of over 0.15 eV, and r²SCAN shows that the coarser mesh displaces its structure, that is corrected in the same way.", "caveats": ["Elemental Ni's magnetic order and energy are in doubt, since its d orbitals have several states. In our tests in HSE06, a ferromagnet of lower symmetry lay 0.05 eV per atom below the cubic one that was compared."]}, "notes": ["Elemental Ni's magnetic order and energy are in doubt, since its d orbitals have several states. In our tests in HSE06, a ferromagnet of lower symmetry lay 0.05 eV per atom below the cubic one that was compared."], "structure": {"cell": {"a": 6.171}, "sites": [["Zr", "4a", 0, 0, 0], ["Ni", "4c", 0.25, 0.25, 0.25], ["Sn", "4b", 0.5, 0.5, 0.5]], "relaxed_in": "B3LYP", "starting_structure": "a calculated one from the Materials Project", "before_relaxation": {"space_group": "F-43m", "cell": {"a": 6.115}, "sites": [["Zr", "4a", 0, 0, 0], ["Ni", "4c", 0.25, 0.25, 0.25], ["Sn", "4b", 0.5, 0.5, 0.5]]}}, "values": {"volume_Å3_per_atom": 19.58, "density_g_per_cm3": 7.59, "formation_energy_eV_per_atom": -0.759, "band_gap_eV": 1.05, "least_direct_gap_eV": 1.64, "magnetic_order": "none"}, "notes_on_the_results": {"notes": ["Relaxed ZrNiSn: space group F-43m, 3 atoms in the primitive cell, 19.58 Å³ per atom, 7.59 g/cm³", "Neighbours: Zr has 4 Ni at 2.67 Å and 6 Sn at 3.09 Å. Ni has 4 Sn at 2.67 Å and 4 Zr at 2.67 Å. Sn has 4 Ni at 2.67 Å and 6 Zr at 3.09 Å.", "Formation energy: −0.759 eV per atom, from hcp Zr (space group P6_3/mmc), ferromagnetic fcc Ni (space group Fm-3m) and grey Sn (space group Fd-3m).", "Magnetism: no moments. No lower state with moments came from a search in r²SCAN, or from a start with high spins in B3LYP.", "r²SCAN had relaxed the crystal to 19.05 Å³ per atom.", "Band gap (B3LYP): 1.05 eV, indirect, from Γ to X. The least direct gap is 1.64 eV, at X. On this structure r²SCAN's gap is 0.59 eV, and its least direct gap is 1.17 eV."]}, "run_times": {"this_calculation": ["r²SCAN single point, 5 runs (3 atoms): from 3 s (5×5×5 k-mesh) to 11 s (6×6×6 k-mesh, spin-polarised) on 4 vCPUs, summing to 29 s.", "r²SCAN relaxation (3 atoms, 7×7×7 k-mesh, 4 steps): 12 s on 4 vCPUs (Intel Xeon).", "B3LYP single point, 4 runs (3 atoms): from 5 s (5×5×5 k-mesh) to 38 s (5×5×5 k-mesh, spin-polarised) on 16 vCPUs (AMD EPYC), summing to 67 s.", "B3LYP relaxation (3 atoms, 5×5×5 k-mesh, 5 steps): 47 s on 16 vCPUs (AMD EPYC).", "r²SCAN single point with band energies, 2 runs (3 atoms, 7×7×7 k-mesh): 5 s (bands at 5 k-points) and 7 s (bands at 72 k-points) on 4 vCPUs (AMD EPYC).", "Together these used 34 vCPU-minutes."]}}